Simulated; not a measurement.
{"formula": "AuGa4Te7", "space_group": "Pmn2_1", "property": "electric field gradients and quadrupole couplings", "method": {"name": "r²SCAN+rVV10", "program": "dft", "known_error": "In our tests on 74 crystals, none a known magnet or with a U, 83 quadrupole couplings lay typically 10% from the measured ones, but small ones can be far off, and in four salts with nearly degenerate d orbitals Fe's Mössbauer splittings were mostly 1.6 to 3 times too large."}, "notes": ["The gradients are for atoms at rest. Vzz is the tensor's principal value of largest size. A coupling is the size of eQVzz/h, for the isotope's tabulated quadrupole moment Q (Stone, IAEA, INDC(NDS)-0833, 2021). A site's number counts its element's sites in the structure's order. The gradients are calculated with harder PAW data than usual, which can change the gradients at elements other than Au by about a tenth.", "Spin–orbit coupling is left out, which can move the gradients at and beside Au and Te. In our tests it moved some heavy elements' by next to nothing, and Bi's in Bi₂Se₃ by over half."], "caution": "Some of these results are doubtful; see the notes after them.", "structure": {"cell": {"a": 15.643, "b": 7.418, "c": 6.927}, "sites": [["Au", "2a", 0, 0.2577, 0], ["Ga", "4b", 0.128, 0.174, 0.4459], ["Ga", "4b", 0.2386, 0.6757, 0.4376], ["Te", "2a", 0, 0.3866, 0.3545], ["Te", "4b", 0.1091, 0.8531, 0.2929], ["Te", "4b", 0.1358, 0.1201, 0.8205], ["Te", "4b", 0.2306, 0.6578, 0.824]], "relaxed_in": "r²SCAN+rVV10", "starting_structure": "a calculated one from the Alexandria database"}, "values": {"sites": {"Ga1": {"Vzz_1e21_V_per_m2": 2.11, "asymmetry": 0.6, "isotope": "69Ga", "quadrupole_coupling_size_MHz": 8.71, "highest_NQR_line_MHz": 4.61}, "Ga2": {"Vzz_1e21_V_per_m2": 2.46, "asymmetry": 0.92, "isotope": "69Ga", "quadrupole_coupling_size_MHz": 10.2, "highest_NQR_line_MHz": 5.76}, "Te1": {"Vzz_1e21_V_per_m2": 16.2, "asymmetry": 0.94}, "Te2": {"Vzz_1e21_V_per_m2": -37.7, "asymmetry": 0.49}, "Te3": {"Vzz_1e21_V_per_m2": -29.6, "asymmetry": 0.22}, "Te4": {"Vzz_1e21_V_per_m2": -26.4, "asymmetry": 0.27}}}, "ground_state": {"method": "r²SCAN+rVV10", "program": "dft", "energy_above_hull_meV_per_atom": 93, "magnetic_order": "ferromagnetic", "kind_of_order_is_decided_in_this_method": false}, "notes_on_the_results": {"notes": ["The run for the nuclei lost most of the crystal's weak moments, so its values aren't those of the magnetic state.", "By Löwdin's projections, Au's d orbitals hold 9.76 electrons, and dxy + dx²−y² − (dxz + dyz)/2 − dz² is −0.09, with z along the axis of Vzz. These counts move charge from anions to cations, so they compare only between sites with like neighbours, and to about 0.03 electron. A positive imbalance makes Vzz more positive, but uneven p orbitals, which aren't counted, often outweigh it.", "At Ga1, Ga2, Te1, Te2, Te3 and Te4, a coarser mesh of k-points may change the gradient by up to a quarter, or by 0.04 × 10²¹ V/m² where it is small.", "Where the asymmetry is near 1, Vzz's sign and axis say little.", "The remaining notes are on the crystal's structure and ground state.", "The magnetic order is undecided, since a rougher run with opposed spins, which are slight within the atomic spheres, ended near or below parallel spins and wasn't followed up. DFT often gives a metal weak moments that the real one lacks, so this one's may not be real.", "The ground state's Fermi level lies about 0.5 eV below a gap of about 0.8 eV, with 2 holes between them for every 24 atoms."]}, "run_times": {"this_property": ["r²SCAN+rVV10 single point with electric field gradients, 2 runs (24 atoms, spin-polarised, 800 eV cutoff): 15 min (252 k-points) and 17 min (120 k-points) on 32 vCPUs (Intel Xeon).", "r²SCAN+rVV10 single point (24 atoms, 120 k-points, spin-polarised): 16 min on 16 vCPUs (Intel Xeon).", "Together these used 22 vCPU-hours."]}}